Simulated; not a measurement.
{"formula": "AgZnInTe3", "space_group": "Cm", "property": "electronic permittivity and Born charges", "method": {"name": "HSE06 perturbation theory, with the ions held, on the structure from r²SCAN+rVV10", "program": "dft", "known_error": "In our tests of HSE06 on 19 crystals without moments, the electronic permittivity was typically 2% from the measured one, and at worst 35% too low."}, "notes": ["The structure's stability wasn't tested in HSE06.", "The values leave out spin–orbit coupling.", "The remaining notes are on the crystal's structure and ground state.", "r²SCAN+rVV10 puts Cu's and Ag's filled d levels too high, so such a compound's gap is typically 0.6 to 1.1 eV too narrow, and can close.", "With spin–orbit coupling a gap in r²SCAN+rVV10 is usually too narrow, so it needn't be nearer the real one than the gap without."], "caution": "Some of these results are doubtful; see the notes after them.", "structure": {"cell": {"a": 14.823, "b": 4.45, "c": 6.367, "beta": 115.52}, "sites": [["Ag", "2a", 0, 0, 0], ["Zn", "2a", 0.3389, 0, 0.3382], ["In", "2a", 0.6688, 0, 0.6552], ["Te", "2a", 0.1746, 0, 0.9364], ["Te", "2a", 0.4945, 0, 0.2489], ["Te", "2a", 0.8377, 0, 0.5656]], "relaxed_in": "r²SCAN+rVV10", "starting_structure": "a calculated one, made by putting other elements into a structure from the Materials Project or the Crystallography Open Database and relaxing it with the learned potential PET-OMat"}, "values": {"electronic_permittivity": null, "refractive_index": null, "principal_refractive_indices": null, "birefringence": null, "reflectance_below_the_gap": null, "electronic_polarisability_Å3_per_formula_unit": null, "electronic_permittivity_tensor": null, "born_charges_e": null}, "ground_state": {"method": "r²SCAN+rVV10", "program": "dft", "energy_above_hull_meV_per_atom": 14, "magnetic_order": "none"}, "notes_on_the_results": {"notes": ["The numbers that follow are only as calculated, and are too unsure to count as results. The response to a field didn't converge with the k-points of our usual mesh, and no finer one was run.", "Electronic permittivity ε∞, with the ions held: 7.61 along b, and from 7.79 to 7.83 in the plane of a and c, with a mean of 7.74. Well below the gap and above the vibrations, the mean gives a refractive index of 2.782, and the birefringence is 0.040.", "Born charges in e, as means over directions: Ag +1.08, Zn +2.12, In +2.73, Te1 −2.07 (principal values −2.42, −2.32 and −1.46), Te2 −1.85 (principal values −2.37, −1.76 and −1.43), Te3 −2.01 (principal values −2.26, −2.16 and −1.62).", "Where the gap without exact exchange is narrow or closed, as it is here, HSE06's electronic permittivity can be far off."]}, "run_times": {"this_property": ["HSE06 single point (6 atoms, 48 k-points): 19 s on 16 vCPUs (AMD EPYC).", "HSE06 DFPT permittivity and Born charges with their ground state (6 atoms, 48 k-points): 14 min on 16 vCPUs (AMD EPYC).", "Together these used 3.8 vCPU-hours."]}}